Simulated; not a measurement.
{"formula": "Ag3PdF6", "space_group": "P2_1/c", "property": "refractive index and optical absorption", "method": {"name": "r²SCAN by independent particles, moved to HSE06's gap, without excitons, local fields, phonons or spin–orbit coupling", "program": "dft", "known_error": "We have no test on magnets, and in our tests on 54 other crystals with direct gaps over 1.2 eV, it missed the refractive index measured below the gap by 3% on average."}, "notes": ["The onsets share the error of HSE06's gap. In our one test on a magnet of a 4d or 5d metal HSE06's gap was about 2 eV wider than the measured one, and in 44 magnetic insulators of 3d metals it missed by 0.7 eV on average.", "The remaining notes are on the crystal's structure and ground state.", "r²SCAN can choose the wrong magnetic order, or give one to a crystal that really has none."], "caution": "Some of these results are doubtful; see the notes after them.", "structure": {"cell": {"a": 5.717, "b": 6.164, "c": 9.746, "beta": 122.86}, "sites": [["Ag", "2a", 0, 0, 0], ["Ag", "4e", 0.214, 0.0645, 0.7463], ["Pd", "2d", 0.5, 0, 0.5], ["F", "4e", 0.1779, 0.1734, 0.4615], ["F", "4e", 0.227, 0.7155, 0.412], ["F", "4e", 0.4027, 0.0669, 0.275]], "relaxed_in": "r²SCAN", "starting_structure": "a calculated one from the Alexandria database"}, "values": {"refractive_index_at_long_wavelengths": 2.14, "electronic_permittivity": 4.59, "refractive_index_at_589_nm": 2.87, "refractive_index_at_589_nm_by_polarisation": {"nearly perpendicular to the ab plane": 2.61, "along b": 3.1, "at 9° from a": 2.93}, "birefringence_at_long_wavelengths": 0.141, "birefringence_at_589_nm": 0.491, "abbe_number": null, "onset_of_direct_absorption_at_1_per_μm_eV": 1.84, "onset_above_band_gap_eV": 0.08, "onset_of_direct_absorption_at_10_per_μm_eV": 2.04, "direct_absorption_at_589_nm_per_μm": 21, "efficiency_of_an_ideal_solar_cell_0.5_μm_thick_by_direct_absorption_percent": 24.9}, "ground_state": {"method": "r²SCAN", "program": "dft", "energy_above_hull_meV_per_atom": 7, "magnetic_order": "ferromagnetic"}, "notes_on_the_results": {"notes": ["Every transition is moved up by 1.20 eV, which makes the least direct gap 1.83 eV, as in HSE06. The band gap in HSE06 is 1.76 eV, and without phonons nothing is absorbed between the two.", "The transition across r²SCAN's least direct gap, at Γ, is forbidden or nearly so: its Kane energy 2|p|²/m is under 0.01 eV. No transition at that point up to 3.0 eV higher has a mean Kane energy of 1 eV.", "Some polarisation reaches 1 per μm at 1.83 eV, and at 1.99 eV all of them do, a spread of 0.16 eV. The first polarisation lies along b and the last nearly perpendicular to the ab plane, 90° apart.", "Up to 9 eV, the mean ε₂, smoothed, has peaks of 4.1 at 2.1 eV, 6.2 at 2.9 eV and 3.0 at 7.4 eV.", "Light of 589 nm lies above the direct gap, so the index there is the real part of a complex one, which we haven't tested and which can change fast with the wavelength. The mean index doesn't rise from 656 nm to 486, where it is 2.85 and 2.50, so it has no Abbe number.", "Sunlight (AM1.5G) offers 20.8 mA/cm² above the band gap of 1.76 eV, of which a film 500 nm thick on a mirror, with no reflection at its front, absorbs 18.6 by direct transitions. With only the radiative loss of a perfect absorber with that gap, a film's efficiency would be 24.9%. That is as uncertain as the absorption near the edge.", "The shift exceeds the gap that it corrects, so the strength of the absorption near the edge is uncertain. Where that absorption is strong, the index is uncertain too, even at long wavelengths. In a magnet one shift for all transitions is crude, and those within an ion's own shell, which colour many such crystals, are missing.", "The remaining notes are on the crystal's structure and ground state.", "Without a U, the gap in r²SCAN of a compound with moments on an open d shell can be several times too narrow."]}, "run_times": {"this_property": ["HSE06 single point with band energies (20 atoms, 30 k-points, bands at 7 k-points, spin-polarised): 90 s on 16 vCPUs (AMD EPYC).", "r²SCAN single point with independent-particle optics, 2 runs (20 atoms, 140 k-points, spin-polarised): 45 s (1 k-point for the optics, 37 empty bands) and 15 min (72 empty bands) on 16 vCPUs (AMD EPYC).", "Together these used 4.7 vCPU-hours."]}}